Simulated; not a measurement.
{"formula": "SrCaGa4O8", "space_group": "Imm2", "property": "second-order optical susceptibility", "method": {"name": "r²SCAN perturbation theory to third order, for the electrons at low frequency with the ions held", "program": "The DFT code, with our own scripts for the figures over directions", "known_error": "In our tests on 17 crystals with gaps over 1.5 eV in r²SCAN, a main entry was typically 15% from the one measured with infrared light and at worst 3 times it, in NaNO₂, and small entries were far rougher."}, "notes": ["The response has local fields but no excitons, and keeps r²SCAN's own gap, which is about 3.7 eV on its k-mesh, though a mesh can miss the band edges.", "d is half of χ⁽²⁾, in Voigt's notation with x, y and z along a, b and c. Symmetry, and Kleinman's at low frequency, gives the entries that aren't listed, and all change sign in the inverted crystal.", "A powder's d is Kurtz and Perry's root mean square over orientations, which ignores phase matching. The largest d is a size, without its sign.", "Miller's ratio is the powder's d over the cube of the mean linear susceptibility.", "The remaining notes are on the crystal's structure and ground state.", "The gap in r²SCAN is typically 20 to 30% too narrow, by our tests."], "values": {"powder_d_pm_per_V": 0.8, "largest_d_with_pump_and_harmonic_polarised_alike_pm_per_V": 1.5, "light_polarised_for_that_d": "along c", "d_pm_per_V": {"d33": -1.5, "d32": 0.9, "d31": 0.47}, "refractive_indices_for_light_polarised": {"along a": 1.775, "along b": 1.828, "along c": 1.822}, "miller_ratio_pm_per_V": 0.068}, "structure": {"cell": {"a": 8.07, "b": 9.107, "c": 5.145}, "sites": [["Sr", "2a", 0, 0, 0], ["Ca", "2b", 0, 0.5, 0.4374], ["Ga", "8e", 0.2124, 0.333, 0.9683], ["O", "4c", 0.1871, 0, 0.5943], ["O", "4d", 0, 0.3252, 0.0955], ["O", "8e", 0.2104, 0.3398, 0.6103]], "relaxed_in": "r²SCAN", "starting_structure": "a calculated one, made by putting other elements into a structure from the Materials Project or the Crystallography Open Database and relaxing it with the learned potential PET-OMat"}, "ground_state": {"method": "r²SCAN", "program": "dft", "energy_above_hull_meV_per_atom": 12, "magnetic_order": "none"}, "run_times": {"this_property": ["r²SCAN DFPT Raman tensors and χ⁽²⁾ with their ground state (14 atoms, 3×3×3 k-mesh, 5×5×5 k-mesh for the density and further k-points of its own for the field's response): 98 s on 16 vCPUs (Intel Xeon)."]}}